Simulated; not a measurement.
{"formula": "AuInS", "space_group": "P2_1/c", "property": "point defect", "of": {"defect": "interstitial Au"}, "method": {"name": "r²SCAN supercell at one k-point, searched from several starting structures in PBEsol, corrected for its size, and set against HSE06's band edges", "program": "VASP 6.6.1, with our DFT code for the band edges and the permittivity, and pydefect 0.10.1 for the correction"}, "notes": ["Charges from +3 to −1 were calculated, in a supercell of 48 atoms whose images lie 9.9 Å apart. There, at one mean-value k-point, away from Γ, VASP relaxed 14 defect structures with PBEsol, and then, with r²SCAN, the best at each charge that the defect held. A relaxation stops, often at its first step in the second functional, once it is predicted to gain under 4 meV more in the first or 8 meV in the second, and that gain is counted. One that runs out of steps may have up to 50 meV left. The size correction (after Kumagai and Oba) uses a static permittivity of 12 to 25 by axis.", "Where Au has a partly filled d or f shell, its levels are less sure, since r²SCAN misplaces such a shell.", "The remaining notes are on the crystal's structure and ground state.", "The gap in r²SCAN is typically 20 to 30% too narrow, by our tests."], "caution": "Some of these results are doubtful; see the notes after them.", "structure": {"cell": {"a": 6.608, "b": 6.419, "c": 7.206, "beta": 114.58}, "sites": [["Au", "4e", 0.2342, 0.2417, 0.2561], ["In", "4e", 0.3674, 0.6139, 0.1963], ["S", "4e", 0.1397, 0.6263, 0.8017]], "relaxed_in": "r²SCAN", "starting_structure": "a calculated one from the Alexandria database"}, "values": {"host_band_gap_eV": 1.39, "stable_charges": [1, 0], "further_charges_may_be_stable": true, "transition_levels": [{"charges": "+1/0", "above_valence_band_eV": 1.37, "below_conduction_band_eV": 0.02, "kind": "shallow donor"}], "formation_energy_with_fermi_level_at_valence_band_top_eV": {"+3": 0.81, "+2": 0.6, "+1": 0.36, "0": 1.73}, "formation_energy_with_fermi_level_in_mid_gap_eV": 1.05, "growth_for_these_energies": {"favours_the_defect": "most", "chemical_potentials_from_elements_at_0_K_eV": {"Au": 0.0}, "in_equilibrium_with": ["the phases into which the crystal would decompose, in its place", "solid AuIn from our own calculations", "solid Au₁₀In₃ from the Materials Project"]}}, "ground_state": {"method": "r²SCAN", "program": "our DFT code", "energy_above_hull_meV_per_atom": 42, "magnetic_order": "none"}, "notes_on_the_results": {"notes": ["Aligned by the mean electrostatic potential, HSE06's valence-band top lies 0.21 eV below r²SCAN's, and its conduction-band bottom 0.05 eV above r²SCAN's, whose gap is 1.13 eV with the supercell's settings. These values leave out spin–orbit coupling, which hardly changes the ground state's gap. Unless it is said below, a deep level stays put while those edges move, so its depth changes by that edge's shift.", "The level (+1/0) is shallow: no deeper state of its electron was found by a search that began in PBEsol, and a hydrogen-like model with a calculated band mass of 0.41 free-electron masses binds it by roughly 0.018 eV.", "At a charge of +1, it has 3 Au at 2.62 to 3.10 Å and 3 In at 2.63 to 2.87 Å.", "At a charge of +3 it or the atoms near it can rearrange, but the best such structure that was found misses being stable by 0.45 eV where it comes nearest: it has 2 S at 2.47 to 3.01 Å, 3 In at 2.74 to 2.81 Å and 3 Au at 2.83 Å, and one In atom has moved 0.8 Å away from it.", "These energies put the crystal 42 meV per atom above its competing phases of other formulas, so it is taken as level with them, which narrows the chemical potentials' range or fixes them.", "These further numbers aren't settled. A state at a charge of −1 isn't counted, since a carrier is too loosely held for this method to be trusted on its energy. If it is counted, then by r²SCAN's own states, at +3, +2, +1, 0 and −1, (+1/−1) lies 0.03 eV below the conduction-band bottom. A carrier in a wide orbital is counted from its band edge there, and moves with it from r²SCAN to HSE06. The energy of so spread an electron depends on the cell. At its one k-point, the perfect crystal's lowest empty level lies 0.39 eV above the conduction-band bottom.", "At a charge of +2, where it isn't stable, the last carriers may be the band's own, which only so small a cell holds near the defect. Only its likeliest places were calculated, so a lower one may have been missed. Only the nearest neighbours are listed, so longer bonds may be left out."], "on_the_method": {"known_error": "This sort of defect wasn't checked systematically, but donors' levels deeper than 0.1 eV were 0.4 eV from measured ones on average, and anion vacancies' 0.6 eV; formation energies were 0.5 eV off for Schottky and Frenkel pairs, nearly all in halides, and a like calculation of neutral oxygen vacancies was 0.8 eV off."}}, "run_times": {"this_property": ["Our DFT code, r²SCAN single point (12 atoms, 36 k-points): 12 s on 4 vCPUs (Intel Xeon).", "Our DFT code, HSE06 single point with band energies (12 atoms, 64 k-points, bands at 7 k-points): 3.3 min on 16 vCPUs (AMD EPYC).", "Our DFT code, r²SCAN single point with band energies (12 atoms, 80 k-points, bands at 4 k-points): 20 s on 4 vCPUs (Intel Xeon).", "Our DFT code, r²SCAN DFPT Γ-point phonons, permittivity and Born charges with their ground state (12 atoms, 90 k-points, 7×7×7 k-mesh for the density and further k-points of its own for the field's response): 2.1 min on 16 vCPUs (AMD EPYC).", "pydefect, finite-size charge corrections, 15 runs: 1 to 3 s each on 4 vCPUs (AMD EPYC), summing to 26 s.", "Its runs, timed or not, include those on the perfect crystal, and any on an element, but not those behind its hull of competing phases."]}}